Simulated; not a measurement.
{"formula": "TaRu7", "space_group": "P-6m2", "property": "vacancy", "of": {"defect": "Ru vacancy", "site": ["Ru", "3j", 0.4965, 0.5035, 0], "charge": 0}, "method": {"name": "r²SCAN supercell, relaxed in a fixed cell", "program": "dft", "known_error": "In 25 pure metals the vacancy's energy was 0.3 eV from the measured one on average and up to 1.1 eV off; no alloy or metallic compound was checked, and of magnetic compounds only two oxides, whose O vacancies were 0.3 and 0.9 eV too high."}, "notes": ["It is in a supercell of 48 atoms that repeats every 9.5 Å.", "An element's sites are numbered in the order in which the structure lists them.", "The values leave out spin–orbit coupling."], "caution": "Some of these results are doubtful; see the notes after them.", "structure": {"cell": {"a": 5.467, "c": 4.331}, "sites": [["Ta", "1a", 0, 0, 0], ["Ru", "1d", "1/3", "2/3", 0.5], ["Ru", "3j", 0.4965, 0.5035, 0], ["Ru", "3k", 0.8284, 0.1716, 0.5]], "relaxed_in": "r²SCAN", "starting_structure": "an ordered model of a disordered alloy, made by putting other elements into a structure from the Materials Project or the Crystallography Open Database and relaxing it with the learned potential PET-OMat"}, "values": {"formation_energy_with_its_atom_put_in_its_element_eV": 2.5, "the_same_with_no_atom_moved_eV": 2.58, "element_as": "hcp Ru (space group P6_3/mmc)", "change_of_net_moment_muB": 0.0}, "ground_state": {"method": "r²SCAN", "program": "dft", "energy_above_hull_meV_per_atom": 39, "magnetic_order": "none"}, "notes_on_the_results": {"notes": ["Of the sites that DFT relaxed, the cheapest is Ru2.", "Relaxing moves the nearest atoms: 10 Ru by 0.01 Å inwards on average; 2 Ta by 0.02 Å inwards on average.", "A learned potential (PET-OMat) gave DFT its first guesses, and found no other low minimum by pushing the atoms around this vacancy. Also relaxed: Ru3, 0.13 eV higher (its largest move is Ru's 0.06 Å); Ru1, 0.78 eV higher (its largest move is Ru's 0.03 Å). Part of that comparison is only on the relaxation's coarser k-points.", "The crystal lies above a mixture that has elemental Ru, so Ru's chemical potential in it may be above the element's, which would raise the energy by as much."]}, "run_times": {"this_property": ["The learned potential PET-OMat, relaxations of a supercell with a vacancy (47 atoms, 3 defect positions): 25 s on 16 vCPUs (Intel Xeon).", "r²SCAN relaxation in a fixed cell, 2 runs (3×3×3 k-mesh): 4 s (48 atoms, 4 steps) and 4 s (47 atoms, 5 steps) on one H100 GPU.", "r²SCAN relaxation in a fixed cell, 2 runs (47 atoms, 3×3×3 k-mesh): 29 s (4 steps) and 41 s (5 steps) on 16 vCPUs.", "r²SCAN single point, 9 runs: from 9 s (8 atoms, 162 k-points) to 5.4 min (47 atoms, 3×3×3 k-mesh, spin-polarised) on 4 vCPUs, summing to 20 min.", "r²SCAN single point, 2 runs (47 atoms, 3×3×3 k-mesh, spin-polarised): 55 to 62 s each on 16 vCPUs (AMD EPYC).", "r²SCAN single point, 2 runs (47 atoms, 6×6×6 k-mesh): 7 s each on one H100 GPU.", "Together these used 2.3 vCPU-hours and 23 s of an H100.", "Its runs, timed or not, include those on the perfect crystal, but not any shared ones behind its element's energy."]}}